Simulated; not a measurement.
{"subject": "Diffusion of Zr in place of Ti, with one Ti vacancy, along the (131) twin boundary of TiSi2 (C54)", "series": ["Vacancies, alone or with a guest, diffusing along the (131) twin boundary of TiSi2 (C54), in which the moving element changes", "Diffusion of Zr in place of Ti, with one Ti vacancy, along grain boundaries of TiSi2 (C54), in which the boundary changes"], "method": "Plane-wave PAW r²SCAN, at a cutoff of 360 eV, with no spin–orbit coupling, zero-point energy, tunnelling or entropy. The periodic cell has 144 sites and one defect, 8.3 Å from its images. Its size is fixed, as are the atoms at its second boundary, 13.7 Å away. The perfect crystal's cell has 96 sites, and meshes that are about as dense. A learned potential proposed the defect's forms and the hops between them, some of several atoms at once, within about 4.5 Å of the boundary. An optimiser of ours then relaxed on r²SCAN's forces the forms that might be lowest, and the forms and saddles of the lowest routes, aiming at 0.03 eV/Å, on 5 k-points and with a Gaussian smearing of 0.25 eV. Those runs had no spin. It passed by those of the host's hops that the potential, corrected by the case's DFT results, put about 0.3 eV or more under their route's top. For some lesser hop it found only a path that stays under the route's top, and no saddle. Hops in which atoms pass from site to site in a ring round the cell, or that take an antisite about half its width from the rest of the defect, were left out. Each relaxed hop was traced from end to end, in steps that move no atom by more than about 1 Å, so a short one may have no points but its ends and its top. No frequencies were calculated. Each energy is a single point on 27 k-points, with a search for lower electronic states, extrapolated from a smearing of 0.15 eV. There the program solves a few k-points and interpolates to the rest, and the search's trials take a coarser mesh. The other methods are such single points on r²SCAN's deciding structures, on 27 k-points, scaled to their own volume of TiSi2: PBEsol (330 eV, lengths × 0.996) and RPBE (330 eV, lengths × 1.0114). Lengths, charges and moments are r²SCAN's. A route is a chain of hops that carries Zr on without end, at least partly along the named direction, and its migration barrier is its highest point over that defect's lowest form. A guest and its vacancy or extra atom travel together, within about half the cell's width, so routes on which they part are left out. Of the host's atoms only Ti was sent from site to site, so forms and routes with antisites weren't sought, though any that turned up count. They could raise or lower the barrier. Each migration barrier counts from the lowest state in its own cell, so where the boundary binds the mover it can have a higher one than the crystal and still carry more.", "known_errors": "In random cases without a gap, a second search, twice as hard and on another potential, changed the easiest direction's value by 0.03 eV on average (2% of the mean value), and by over 0.1 eV in 4 of 32, and the other direction's by 0.02 eV on average (1% of the mean value), and by over 0.1 eV in 3 of 32. In tests, mostly of metals' grain boundaries, a new search in a cell of about twice the area changed the easiest direction's value by 0.15 eV on average (8% of the mean value), and by over 0.1 eV in 7 of 12, and the other direction's by 0.13 eV on average (6% of the mean value), and by over 0.1 eV in 3 of 11. One ordered boundary or interface at 0 K isn't a real one, which is more disordered and has many routes. ", "lab_check": "Too few measurements could be compared to pass or fail our migration barriers in conducting compounds. The mean error of r²SCAN was 1.56 eV for 3 loosely measured activation energies of guests in films of TiN (205% of their size, with all of ours too high). Such measurements disagree widely, and a film may have open gaps between its grains.", "clean_boundary": {"method": "r²SCAN", "crystal": "C54", "disorientation_deg": 66.71, "energy_J_m2": 0.543, "excess_volume_A": -0.03, "work_of_separation_J_m2": 3.09, "roomiest_hole_radius_A": 1.89, "roomiest_hole_radius_in_the_bulk_A": 1.74, "repeat_in_coincidence_cells": 1, "found_by": "A search of 1,175 trials on interatomic potentials, ranked by the learned PET-MAD, varied the grains' slide, the boundary's number of atoms and its repeat, at the crystal's composition. r²SCAN relaxed the lowest candidates, and this is the lowest of those that ended soundly, or the simplest that ties with it."}, "doubts": ["At the boundary a lone Ti vacancy's lowest route passes through antisites in r²SCAN. Those weren't sought systematically beside the guest, so the guest's barrier may be too high, and its values don't compare with that vacancy's.", "Some of these results are doubtful; see the notes after them."], "in_the_perfect_crystal": [{"defect": "Zr in place of Ti, with one Ti vacancy", "searched": {"PET-MAD": {"starts": 30, "forms": 30, "paths": 143}, "r²SCAN": {"forms": 11, "paths": 3, "further_tops_looked_at": 10}}, "forms": [{"form": "A", "Zr": {"neighbours_A": {"Si": [2.62, 2.63, 2.63, 2.64, 2.78, 2.82, 2.82, 2.83, 2.85, 2.87], "Ti": [3.17, 3.17, 3.19, 3.25]}, "next_atom_beyond_those_A": 4.14, "Voronoi_volume_A3": 15.2, "from_the_nearest_Ti_site_A": 0.06, "Bader_charge_e": 1.31}, "emptiest_Ti_site_before_it_was_emptied": {"neighbours_A": {"Si": [2.55, 2.55, 2.55, 2.55, 2.74, 2.74, 2.74, 2.74, 2.78, 2.78], "Ti": [3.19, 3.19, 3.19, 3.19]}, "next_atom_beyond_those_A": 4.18, "Voronoi_volume_A3": 14.0}, "nearest_atom_to_that_site_now_A": 2.39, "Zr_to_that_A": 4.59, "over_the_lowest_form_eV": {"r²SCAN": 0.0}}, {"form": "B", "Zr": {"neighbours_A": {"Si": [2.61, 2.63, 2.64, 2.72, 2.77, 2.78, 2.8, 2.81, 2.83, 2.85], "Ti": [3.17, 3.18, 3.21, 3.21]}, "next_atom_beyond_those_A": 4.17, "Voronoi_volume_A3": 15.1, "from_the_nearest_Ti_site_A": 0.03, "Bader_charge_e": 1.3}, "emptiest_Ti_site_before_it_was_emptied": {"neighbours_A": {"Si": [2.55, 2.55, 2.55, 2.55, 2.74, 2.74, 2.74, 2.74, 2.78, 2.78], "Ti": [3.19, 3.19, 3.19, 3.19]}, "next_atom_beyond_those_A": 4.18, "Voronoi_volume_A3": 14.0}, "nearest_atom_to_that_site_now_A": 2.32, "Zr_to_that_A": 4.86, "over_the_lowest_form_eV": {"r²SCAN": 0.03}}, {"form": "C", "Zr": {"neighbours_A": {"Si": [2.62, 2.63, 2.63, 2.63, 2.82, 2.82, 2.82, 2.82, 2.84, 2.84], "Ti": [3.18, 3.18, 3.18, 3.18]}, "next_atom_beyond_those_A": 4.19, "Voronoi_volume_A3": 15.1, "from_the_nearest_Ti_site_A": 0.0, "Bader_charge_e": 1.29}, "emptiest_Ti_site_before_it_was_emptied": {"neighbours_A": {"Si": [2.55, 2.55, 2.55, 2.55, 2.74, 2.74, 2.74, 2.74, 2.78, 2.78], "Ti": [3.19, 3.19, 3.19, 3.19]}, "next_atom_beyond_those_A": 4.18, "Voronoi_volume_A3": 14.0}, "nearest_atom_to_that_site_now_A": 2.43, "Zr_to_that_A": 4.78, "over_the_lowest_form_eV": {"r²SCAN": 0.05}}, {"form": "D", "Zr": {"neighbours_A": {"Si": [2.59, 2.61, 2.73, 2.77, 2.8, 2.81]}, "next_atom_beyond_those_A": 3.31, "Voronoi_volume_A3": 20.1, "from_the_nearest_Ti_site_A": 2.2, "Bader_charge_e": 1.42}, "emptiest_Ti_site_before_it_was_emptied": {"neighbours_A": {"Si": [2.55, 2.55, 2.55, 2.55, 2.74, 2.74, 2.74, 2.74, 2.78, 2.78], "Ti": [3.19, 3.19, 3.19, 3.19]}, "next_atom_beyond_those_A": 4.18, "Voronoi_volume_A3": 14.0}, "nearest_atom_to_that_site_now_A": 2.42, "Zr_to_that_A": 2.45, "host_atoms_well_off_their_sites": 4, "over_the_lowest_form_eV": {"r²SCAN": 3.6}}], "main_hops": [{"hop": 1, "between_forms": ["D", "A"], "atoms_that_move_A": [["Zr", 2.14], ["Si", 1.45], ["Si", 1.37], ["Si", 1.1], ["Si", 0.99]], "Zr_at_the_top": {"neighbours_A": {"Si": [2.56, 2.61, 2.66, 2.67]}, "next_atom_beyond_those_A": 2.96, "Voronoi_volume_A3": 19.0, "Bader_charge_e": 1.39}, "top_over_its_two_ends_eV": {"r²SCAN": [0.21, 3.81]}, "top_over_the_lowest_form_eV": {"r²SCAN": 3.81}}, {"hop": 2, "between_forms": ["A", "C"], "atoms_that_move_A": [["Ti", 3.29]], "Ti_at_the_top": {"neighbours_A": {"Si": [2.39, 2.4, 2.47, 2.47]}, "next_atom_beyond_those_A": 3.02, "Voronoi_volume_A3": 17.8, "Bader_charge_e": 1.2}, "top_over_its_two_ends_eV": {"r²SCAN": [3.91, 3.86]}, "top_over_the_lowest_form_eV": {"r²SCAN": 3.91}}], "lowest_route_in_any_direction": {"hops_in_a_repeat": 8, "repeat_A": 5.92, "highest_hop": 2, "migration_barrier_eV": {"r²SCAN": 3.91, "PBEsol": 3.89, "RPBE": 3.63}}}], "at_the_boundary": [{"defect": "Zr in place of Ti, with one Ti vacancy", "searched": {"PET-MAD": {"starts": 128, "forms": 182, "paths": 704}, "r²SCAN": {"forms": 61, "paths": 38, "further_tops_looked_at": 13}}, "forms": [{"form": "A", "Zr": {"height_A": 1.65, "neighbours_A": {"Si": [2.68, 2.7, 2.72, 2.74, 2.77, 2.77, 2.83, 2.83, 2.92, 3.0, 3.16], "Ti": [3.15, 3.32, 3.34]}, "next_atom_beyond_those_A": 3.64, "Voronoi_volume_A3": 16.0, "from_the_nearest_Ti_site_A": 0.17, "Bader_charge_e": 1.38}, "emptiest_Ti_site_before_it_was_emptied": {"height_A": 1.81, "neighbours_A": {"Si": [2.49, 2.51, 2.57, 2.64, 2.7, 2.71, 2.73, 2.81, 2.83, 2.84]}, "next_atom_beyond_those_A": 3.13, "Voronoi_volume_A3": 14.3}, "nearest_atom_to_that_site_now_A": 2.06, "Zr_to_that_A": 4.82, "over_the_lowest_form_eV": {"r²SCAN": 0.0}}, {"form": "B", "Zr": {"height_A": 3.57, "neighbours_A": {"Si": [2.61, 2.62, 2.64, 2.65, 2.68, 2.76, 2.77, 2.77, 2.79, 2.85], "Ti": [3.2, 3.2, 3.3]}, "next_atom_beyond_those_A": 4.1, "Voronoi_volume_A3": 14.9, "from_the_nearest_Ti_site_A": 0.01, "Bader_charge_e": 1.28}, "emptiest_Ti_site_before_it_was_emptied": {"height_A": 1.81, "neighbours_A": {"Si": [2.49, 2.51, 2.57, 2.64, 2.7, 2.71, 2.73, 2.81, 2.83, 2.84]}, "next_atom_beyond_those_A": 3.13, "Voronoi_volume_A3": 14.3}, "nearest_atom_to_that_site_now_A": 2.24, "Zr_to_that_A": 3.19, "over_the_lowest_form_eV": {"r²SCAN": 0.58}}, {"form": "C", "Zr": {"height_A": 1.63, "neighbours_A": {"Si": [2.53, 2.56, 2.68, 2.71, 2.73, 2.73, 2.75, 2.85, 2.96, 2.97, 3.1], "Ti": [3.16]}, "next_atom_beyond_those_A": 3.35, "Voronoi_volume_A3": 15.2, "from_the_nearest_Ti_site_A": 0.2, "Bader_charge_e": 1.29}, "emptiest_Ti_site_before_it_was_emptied": {"height_A": 3.57, "neighbours_A": {"Si": [2.54, 2.55, 2.55, 2.57, 2.62, 2.68, 2.73, 2.76, 2.77, 2.79], "Ti": [3.19, 3.19, 3.22, 3.27]}, "next_atom_beyond_those_A": 4.13, "Voronoi_volume_A3": 13.9}, "nearest_atom_to_that_site_now_A": 2.34, "Zr_to_that_A": 3.35, "over_the_lowest_form_eV": {"r²SCAN": 1.29}}, {"form": "D", "Zr": {"height_A": 0.43, "neighbours_A": {"Si": [2.59, 2.64, 2.67, 2.67, 2.68, 2.72, 2.73, 2.74, 2.76, 2.82], "Ti": [3.14, 3.16, 3.2]}, "next_atom_beyond_those_A": 4.14, "Voronoi_volume_A3": 14.8, "from_the_nearest_Ti_site_A": 0.03, "Bader_charge_e": 1.26}, "emptiest_Ti_site_before_it_was_emptied": {"height_A": 1.34, "neighbours_A": {"Si": [2.5, 2.54, 2.55, 2.56, 2.6, 2.63, 2.69, 2.72, 2.78], "Ti": [3.11, 3.13, 3.16, 3.18, 3.25]}, "next_atom_beyond_those_A": 4.08, "Voronoi_volume_A3": 14.0}, "nearest_atom_to_that_site_now_A": 2.37, "Zr_to_that_A": 3.27, "over_the_lowest_form_eV": {"r²SCAN": 1.43}}, {"form": "E", "Zr": {"height_A": 1.34, "neighbours_A": {"Si": [2.6, 2.6, 2.63, 2.64, 2.73, 2.77, 2.82, 2.82, 2.82], "Ti": [3.04, 3.1, 3.11, 3.23]}, "next_atom_beyond_those_A": 3.84, "Voronoi_volume_A3": 15.3, "from_the_nearest_Ti_site_A": 0.09, "Bader_charge_e": 1.25}, "emptiest_Ti_site_before_it_was_emptied": {"height_A": 0.41, "neighbours_A": {"Si": [2.55, 2.56, 2.6, 2.62, 2.62, 2.66, 2.67, 2.7, 2.74, 2.78], "Ti": [3.14, 3.16, 3.25, 3.25]}, "next_atom_beyond_those_A": 4.14, "Voronoi_volume_A3": 14.0}, "nearest_atom_to_that_site_now_A": 2.28, "Zr_to_that_A": 3.32, "over_the_lowest_form_eV": {"r²SCAN": 1.8}}], "main_hops": [{"hop": 1, "between_forms": ["B", "C"], "atoms_that_move_A": [["Zr", 3.35]], "Zr_at_the_top": {"height_A": 2.63, "neighbours_A": {"Si": [2.49, 2.51, 2.57, 2.58]}, "next_atom_beyond_those_A": 3.06, "Voronoi_volume_A3": 19.1, "Bader_charge_e": 1.34}, "top": "A saddle that converged only to 0.21 eV/Å.", "top_over_its_two_ends_eV": {"r²SCAN": [3.99, 3.27]}, "top_over_the_lowest_form_eV": {"r²SCAN": 4.57}}, {"hop": 2, "between_forms": ["one that isn't listed", "one that isn't listed"], "atoms_that_move_A": [["Ti", 3.24]], "Ti_at_the_top": {"height_A": 1.95, "neighbours_A": {"Si": [2.4, 2.48, 2.5, 2.62, 2.66, 2.8, 2.87], "Ti": [2.88]}, "next_atom_beyond_those_A": 3.39, "Voronoi_volume_A3": 16.6, "Bader_charge_e": 1.24}, "top_over_the_lowest_form_eV": {"r²SCAN": 4.89}}, {"hop": 3, "between_forms": ["D", "E"], "atoms_that_move_A": [["Zr", 3.35]], "Zr_at_the_top": {"height_A": 0.55, "neighbours_A": {"Si": [2.48, 2.52, 2.55, 2.69, 3.0, 3.07, 3.07, 3.1]}, "next_atom_beyond_those_A": 3.52, "Voronoi_volume_A3": 20.0, "Bader_charge_e": 1.35}, "top_over_its_two_ends_eV": {"r²SCAN": [3.48, 3.12]}, "top_over_the_lowest_form_eV": {"r²SCAN": 4.91}}], "lowest_route_along_[10-1]": {"hops_in_a_repeat": 12, "repeat_A": {"[10-1]": 4.88, "normal to [10-1]": 0.0}, "highest_hop": 1, "migration_barrier_eV": {"r²SCAN": 4.57, "PBEsol": 4.5, "RPBE": 4.19}}, "lowest_route_along_the_normal_to_[10-1]": {"hops_in_a_repeat": 38, "repeat_A": {"[10-1]": 1.38, "normal to [10-1]": 7.48}, "highest_hop": 3, "migration_barrier_eV": {"r²SCAN": 4.91, "PBEsol": 4.9, "RPBE": 4.57}}}], "result": {"in the perfect crystal": {"migration_barrier_eV": {"r²SCAN": 3.91, "PBEsol": 3.89, "RPBE": 3.63}}, "along [10-1]": {"migration_barrier_eV": {"r²SCAN": 4.57, "PBEsol": 4.5, "RPBE": 4.19}}, "along the normal to [10-1]": {"migration_barrier_eV": {"r²SCAN": 4.91, "PBEsol": 4.9, "RPBE": 4.57}}, "segregation_energy_eV_negative_if_bound": {"r²SCAN": -1.62, "PBEsol": -1.54, "RPBE": -1.44}, "easiest_top_over_the_lowest_state_in_the_perfect_crystal_eV": {"r²SCAN": 2.94, "PBEsol": 2.96, "RPBE": 2.75}, "easiest_direction_less_the_perfect_crystal_eV": {"r²SCAN": 0.66, "PBEsol": 0.61, "RPBE": 0.56}, "agreement": "The methods agree on the sign. In r²SCAN, PBEsol and RPBE the migration barrier is higher along the boundary. They span 0.10 eV, or 15% of the largest.", "with_the_segregation_energy_counted": {"about": "That difference plus the segregation energy is the change in the activation energy of the flux that this defect carries, while it's dilute and in equilibrium with the perfect crystal. A strongly bound one soon fills its sites, and then gains less. Another defect may carry more.", "easiest_direction_less_the_perfect_crystal_eV": {"r²SCAN": -0.96, "PBEsol": -0.93, "RPBE": -0.88}, "agreement": "The methods agree on the sign. In r²SCAN, PBEsol and RPBE that flux has a lower activation energy along the boundary. They span 0.08 eV, or 8% of the largest."}, "log10_rates": {"about": "The common logarithm of (kT/h) exp(−E/kT), per second, with that migration barrier as E. The prefactor is assumed, and entropies and correlation are left out, so it may be off by a few powers of ten. It's for a defect that is already there.", "at_100_C": {"easiest direction": {"r²SCAN": -48.8, "PBEsol": -47.9, "RPBE": -43.7, "spread": 5.1}, "perfect crystal": {"r²SCAN": -39.9, "PBEsol": -39.6, "RPBE": -36.1, "spread": 3.8}}, "at_400_C": {"easiest direction": {"r²SCAN": -21.1, "PBEsol": -20.5, "RPBE": -18.2, "spread": 2.9}, "perfect crystal": {"r²SCAN": -16.1, "PBEsol": -16.0, "RPBE": -14.0, "spread": 2.1}}}}, "structures": {"of": "Zr in place of Ti, with one Ti vacancy, at the boundary, relaxed in r²SCAN", "cell_A": [[6.2638, 7.4844, 0.0], [-3.5063, 7.4844, 0.0], [0.0, 0.0, 27.4326]], "boundary_at_z_A": 13.72, "symbols": "Si Si Si Si Si Si Si Si Si Si Si Si Si Si Si Si Ti Ti Ti Ti Ti Ti Ti Ti Si Si Si Si Si Si Si Si Si Si Si Si Si Si Si Si Si Si Si Si Si Si Si Si Si Si Si Si Si Si Si Si Si Si Si Si Si Si Si Si Si Si Si Si Si Si Si Si Si Si Si Si Si Si Si Si Si Si Si Si Si Si Si Si Si Si Si Si Si Si Si Si Si Si Si Si Si Si Si Si Ti Ti Ti Ti Ti Ti Ti Ti Ti Ti Ti Ti Ti Ti Ti Ti Ti Ti Ti Ti Ti Ti Ti Ti Ti Ti Ti Ti Ti Ti Ti Ti Ti Ti Ti Ti Ti Ti Zr", "lowest_form_A": [[5.22, 5.35, 0.4], [2.6, 0.58, 0.45], [0.2, 0.77, 0.92], [3.83, 3.39, 1.12], [1.33, 4.38, 25.55], [2.51, 1.89, 25.68], [2.54, 6.44, 25.9], [4.92, 1.69, 26.01], [6.6, 12.84, 0.4], [3.98, 8.06, 0.45], [1.58, 8.26, 0.92], [5.21, 10.88, 1.12], [2.71, 11.86, 25.55], [3.89, 9.37, 25.68], [3.92, 13.92, 25.9], [6.3, 9.17, 26.01], [1.4, 2.96, 0.41], [2.74, 5.87, 0.96], [4.99, 6.91, 25.63], [3.79, 4.06, 26.09], [2.78, 10.45, 0.41], [4.12, 13.36, 0.96], [6.37, 14.4, 25.63], [5.17, 11.55, 26.09], [2.57, 1.94, 2.66], [1.44, 4.49, 2.73], [3.88, 4.82, 3.23], [2.68, 7.36, 3.3], [1.4, 5.98, 4.96], [3.76, 1.03, 5.01], [1.31, 1.36, 5.52], [5.03, 3.89, 5.57], [3.75, 2.48, 7.22], [2.57, 5.03, 7.31], [5.01, 5.37, 7.8], [2.48, 0.41, 7.88], [2.57, 6.47, 9.48], [4.87, 1.51, 9.59], [2.46, 1.89, 10.07], [1.3, 4.42, 10.15], [4.91, 3.16, 11.82], [3.73, 5.67, 11.98], [4.01, 0.95, 12.2], [1.32, 5.86, 12.28], [1.1, 2.24, 14.23], [3.7, 6.93, 14.17], [6.1, 6.72, 14.59], [2.46, 4.15, 14.84], [3.71, 5.57, 16.39], [4.84, 3.0, 16.41], [2.4, 2.67, 16.93], [3.6, 0.14, 17.0], [4.86, 1.51, 18.67], [2.51, 6.47, 18.72], [4.96, 6.13, 19.22], [1.25, 3.6, 19.28], [2.52, 5.0, 20.92], [3.68, 2.46, 21.0], [1.24, 2.11, 21.51], [3.78, 7.08, 21.58], [3.67, 0.98, 23.24], [1.36, 5.95, 23.27], [3.81, 5.59, 23.77], [4.95, 3.08, 23.83], [3.95, 9.43, 2.67], [2.82, 11.98, 2.73], [5.26, 12.31, 3.24], [4.06, 14.85, 3.3], [2.78, 13.47, 4.97], [5.14, 8.51, 5.02], [2.69, 8.84, 5.51], [6.41, 11.37, 5.58], [5.12, 9.97, 7.24], [3.96, 12.51, 7.3], [6.4, 12.85, 7.81], [3.84, 7.9, 7.9], [3.96, 13.98, 9.52], [6.26, 9.04, 9.6], [3.81, 9.34, 10.14], [2.69, 11.89, 10.12], [6.26, 10.56, 11.89], [5.13, 13.05, 11.99], [4.66, 8.4, 12.2], [2.68, 13.22, 12.28], [2.42, 9.55, 14.02], [5.12, 14.36, 14.25], [7.49, 14.21, 14.62], [3.82, 11.6, 14.84], [5.08, 13.02, 16.39], [6.21, 10.5, 16.46], [3.78, 10.15, 16.93], [4.98, 7.63, 16.99], [6.24, 8.99, 18.67], [3.89, 13.95, 18.72], [6.34, 13.61, 19.21], [2.62, 11.08, 19.28], [3.89, 12.48, 20.92], [5.06, 9.94, 21.01], [2.62, 9.6, 21.51], [5.16, 14.56, 21.58], [5.05, 8.47, 23.25], [2.74, 13.44, 23.27], [5.19, 13.08, 23.77], [6.33, 10.56, 23.83], [5.13, 6.97, 2.63], [5.02, 2.37, 3.24], [2.59, 3.5, 4.99], [3.85, 6.37, 5.54], [0.03, 0.02, 7.28], [1.3, 2.88, 7.84], [3.74, 4.02, 9.53], [5.02, 6.88, 10.13], [2.48, 3.45, 12.37], [4.86, 4.53, 14.12], [3.54, 1.63, 14.66], [1.15, 0.53, 16.33], [1.26, 5.14, 16.94], [3.69, 3.99, 18.69], [2.42, 1.12, 19.25], [6.22, 7.47, 20.98], [4.96, 4.6, 21.54], [2.51, 3.46, 23.24], [1.23, 0.6, 23.86], [6.5, 14.45, 2.62], [6.4, 9.85, 3.24], [3.96, 10.99, 5.0], [5.23, 13.86, 5.55], [1.42, 7.49, 7.25], [2.67, 10.36, 7.88], [5.13, 11.5, 9.56], [6.38, 14.35, 10.15], [3.83, 10.92, 12.4], [6.26, 12.02, 14.15], [4.95, 9.13, 14.62], [2.54, 8.02, 16.32], [2.63, 12.62, 16.94], [5.06, 11.46, 18.71], [3.8, 8.61, 19.24], [7.6, 14.95, 20.98], [6.34, 12.08, 21.54], [3.89, 10.95, 23.24], [2.61, 8.09, 23.86], [1.2, 0.59, 12.07]], "top_of_the_easiest_route_A": [[5.22, 5.35, 0.4], [2.6, 0.58, 0.45], [0.2, 0.77, 0.92], [3.83, 3.39, 1.12], [1.33, 4.38, 25.55], [2.51, 1.89, 25.68], [2.54, 6.44, 25.9], [4.92, 1.69, 26.01], [6.6, 12.84, 0.4], [3.98, 8.06, 0.45], [1.58, 8.26, 0.92], [5.21, 10.88, 1.12], [2.71, 11.86, 25.55], [3.89, 9.37, 25.68], [3.92, 13.92, 25.9], [6.3, 9.17, 26.01], [1.4, 2.96, 0.41], [2.74, 5.87, 0.96], [4.99, 6.91, 25.63], [3.79, 4.06, 26.09], [2.78, 10.45, 0.41], [4.12, 13.36, 0.96], [6.37, 14.4, 25.63], [5.17, 11.55, 26.09], [2.58, 1.95, 2.65], [1.45, 4.51, 2.72], [3.89, 4.84, 3.21], [2.69, 7.38, 3.28], [1.43, 6.0, 4.92], [3.78, 1.05, 4.97], [1.34, 1.39, 5.48], [5.04, 3.95, 5.55], [3.76, 2.52, 7.17], [2.61, 5.01, 7.21], [5.05, 5.41, 7.72], [2.53, 0.44, 7.83], [2.52, 6.39, 9.23], [4.94, 1.52, 9.44], [2.5, 1.92, 10.03], [1.36, 4.43, 10.1], [4.98, 3.08, 11.75], [3.78, 5.24, 12.08], [4.04, 0.94, 12.27], [1.4, 5.79, 12.31], [0.98, 1.94, 14.17], [3.66, 6.89, 14.08], [6.01, 6.62, 14.82], [2.44, 3.99, 14.87], [3.68, 5.48, 16.37], [4.81, 2.92, 16.46], [2.38, 2.61, 16.97], [3.57, 0.08, 17.04], [4.84, 1.47, 18.7], [2.49, 6.42, 18.75], [4.93, 6.08, 19.28], [1.22, 3.56, 19.31], [2.5, 4.96, 20.95], [3.66, 2.43, 21.03], [1.23, 2.08, 21.54], [3.76, 7.04, 21.61], [3.66, 0.96, 23.26], [1.35, 5.93, 23.29], [3.8, 5.58, 23.79], [4.94, 3.06, 23.85], [3.96, 9.44, 2.66], [2.83, 12.0, 2.72], [5.26, 12.33, 3.22], [4.07, 14.86, 3.28], [2.8, 13.51, 4.94], [5.16, 8.55, 5.0], [2.72, 8.89, 5.47], [6.43, 11.41, 5.54], [5.14, 10.03, 7.21], [3.98, 12.59, 7.29], [6.44, 12.91, 7.76], [3.87, 8.01, 7.95], [3.93, 14.14, 9.5], [6.24, 8.96, 9.57], [3.75, 9.78, 9.99], [2.71, 12.05, 10.12], [6.32, 10.72, 11.68], [5.15, 13.08, 12.0], [5.43, 8.82, 12.67], [2.73, 13.35, 12.41], [2.39, 9.42, 14.02], [4.97, 14.36, 14.2], [7.43, 14.13, 14.67], [3.81, 11.49, 14.92], [5.04, 12.98, 16.41], [6.2, 10.45, 16.53], [3.72, 10.1, 17.04], [4.93, 7.52, 17.13], [6.21, 8.95, 18.74], [3.86, 13.9, 18.77], [6.32, 13.57, 19.25], [2.59, 11.04, 19.34], [3.87, 12.45, 20.96], [5.04, 9.91, 21.05], [2.6, 9.57, 21.55], [5.15, 14.53, 21.6], [5.04, 8.45, 23.27], [2.73, 13.42, 23.3], [5.18, 13.06, 23.78], [6.32, 10.54, 23.85], [5.13, 6.98, 2.62], [5.03, 2.39, 3.21], [2.6, 3.52, 4.95], [3.86, 6.43, 5.53], [0.07, 0.08, 7.22], [1.32, 2.9, 7.81], [3.78, 4.06, 9.51], [1.38, 0.58, 11.83], [2.46, 3.26, 12.41], [4.9, 4.42, 14.18], [3.49, 1.54, 14.72], [1.1, 0.46, 16.43], [1.24, 5.09, 16.96], [3.66, 3.94, 18.73], [2.4, 1.08, 19.28], [6.2, 7.44, 21.02], [4.94, 4.56, 21.58], [2.5, 3.44, 23.26], [1.22, 0.59, 23.88], [6.51, 14.46, 2.61], [6.42, 9.88, 3.22], [3.98, 11.03, 4.96], [5.25, 13.89, 5.52], [1.46, 7.53, 7.18], [2.69, 10.46, 7.77], [5.18, 11.66, 9.5], [6.46, 14.38, 10.16], [3.88, 10.9, 12.42], [6.24, 11.94, 14.15], [4.83, 9.05, 14.97], [2.49, 7.94, 16.36], [2.59, 12.55, 17.01], [5.03, 11.43, 18.76], [3.77, 8.56, 19.31], [7.59, 14.92, 21.0], [6.32, 12.06, 21.57], [3.88, 10.93, 23.27], [2.6, 8.08, 23.88], [3.89, 7.52, 11.09]]}, "notes_on_the_results": {"doubts": ["For Zr in place of Ti, with one Ti vacancy, at the boundary: in this narrow cell it can travel through its periodic image, by a closed row of displaced atoms or by leaving a part of itself behind, which is no lone defect's route. Such forms, and the hops whose proposed paths do so, were set aside. "]}, "run_times": ["search for forms and paths on the learned potential PET-MAD, 2 runs (143 atoms): 4,579 to 6,649 s each on 16 vCPUs (AMD EPYC).", "r²SCAN relaxations of forms, paths and saddles in the DFT code, 26 runs (143 atoms): 12 to 401 s each on one H100.", "force constants on the learned potential PET-MAD, from which DFT's optimiser starts, 22 runs (143 atoms): 34 to 521 s each on 8 vCPUs (AMD EPYC, Intel Xeon).", "search for forms and paths on the learned potential PET-MAD, 23 runs (95 to 143 atoms): 3 to 1,857 s each on 8 vCPUs (AMD EPYC, Intel Xeon).", "r²SCAN single point, with a search for lower electronic states, in the DFT code, 8 runs (143 atoms): 28 to 34 s each on one H100.", "PBEsol stresses of the perfect crystal, for its lattice, in the DFT code (6 atoms): 76 s on 16 vCPUs (AMD EPYC).", "PBEsol single point, with a search for lower electronic states, in the DFT code, 4 runs (143 atoms): 17 to 22 s each on one H100.", "RPBE stresses of the perfect crystal, for its lattice, in the DFT code (6 atoms): 59 s on 16 vCPUs (AMD EPYC).", "RPBE single point, with a search for lower electronic states, in the DFT code, 4 runs (143 atoms): 18 to 25 s each on one H100.", "r²SCAN single point, with a search for lower electronic states, in the DFT code (144 atoms): 28 s on one H200.", "PBEsol single point, with a search for lower electronic states, in the DFT code (144 atoms): 19 s on one H200.", "RPBE single point, with a search for lower electronic states, in the DFT code (144 atoms): 22 s on one H200.", "r²SCAN relaxations of forms, paths and saddles in the DFT code, 10 runs (95 atoms): 194 to 797 s each on 8 vCPUs (AMD EPYC 9755).", "r²SCAN single point, with a search for lower electronic states, in the DFT code, 7 runs (95 to 96 atoms): 278 to 457 s each on 8 vCPUs (AMD EPYC, AMD EPYC 9755).", "PBEsol single point, with a search for lower electronic states, in the DFT code, 4 runs (95 to 96 atoms): 115 to 391 s each on 8 vCPUs (AMD EPYC, AMD EPYC 9755).", "RPBE single point, with a search for lower electronic states, in the DFT code, 4 runs (95 to 96 atoms): 99 to 198 s each on 8 vCPUs (AMD EPYC, AMD EPYC 9755)."]}